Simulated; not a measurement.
{"series": "H between two crystals of Ir(111)", "what_changes": "its amount", "about": "These values are gathered from the members' own records, and the series may have further members that aren't given here. A pair of members is compared in the methods that have both. The methods disagree on it if two put it in opposite orders, each by more than any stated margin, and it's otherwise too close to tell if one is within that margin. Signs are counted likewise. A percentage is null where the mean size is within the margin. Agreement between methods doesn't show that they're right.", "quantities": [{"quantity": "the specific resistance at 300 K, in fΩ m²", "methods_and_checks": ["Landauer transmission at zero bias between perfect leads, by plane-wave DFT, with every method on one structure. The value is 1/G − (1/G₁ + 1/G₂)/2, where G₁ and G₂ are the ballistic conductances of the two leads alone. A join with foreign atoms is in the lowest form that was found with the conductors' faces free to rearrange, and not as a process would leave it. Leads of one conductor are aligned or twinned, so their clean join has no ordinary grain boundary and little or no resistance, whereas two conductors' has its own. Its values can differ twofold between nearly tied forms, or between repeats. This method missed its lab check. On sharp joins of 27 pairs of elemental metals, the main method differed from the resistances measured in cold, mostly sputtered multilayers by a factor of 1.8 on average, with 16 too high, and several off by over threefold. A magnet counted by a quarter of the sum of its two spins' resistances. Without the 4 pairs that mix most in those samples the mean factor was 1.6. Where two pairs' measurements differ by over 75%, it ordered them rightly 83% of the time. Through a layer of h-BN it was many orders of magnitude under the one measurement, whose transferred sheet may not have been in clean contact. We found no usable measurement for a conducting liner, a residue or a compound's join."], "members": [{"member": "about 3 H atoms per nm²", "note": "It has 3.5 per nm². From the bottom up, the repeat's layers of atoms around the H are 9 Ir / 9 Ir / 8 Ir + 2 H (over 0.8 Å) / 9 Ir / 9 Ir, with 2.2, 2.2, 2.2 and 2.2 Å between their mean heights. The plane there that the fewest bonds between the leads' atoms cross has 89% as many as in the lower crystal, counting a bond as fading from 2.8 to 3.13 Å. Other forms, in r²SCAN: 0.161 (0.00 J/m² higher) and 0.0259 (0.06 J/m² higher).", "r²SCAN": 0.157, "PBEsol": 0.154, "LAK": 0.163, "PBEsol+SOC": 0.173}, {"member": "about 7.5 H atoms per nm²", "note": "It has 6.9 per nm². From the bottom up, the repeat's layers of atoms around the H are 9 Ir / 9 Ir / 8 Ir + 3 H / 1 H / 9 Ir / 9 Ir, with 2.2, 2.1, 1.5, 0.8 and 2.2 Å between their mean heights. The plane there that the fewest bonds between the leads' atoms cross has 89% as many as in the lower crystal, counting a bond as fading from 2.8 to 3.13 Å. Other forms, in r²SCAN: 0.141 (0.07 J/m² higher) and 0.145 (0.07 J/m² higher).", "r²SCAN": 0.134, "PBEsol": 0.134, "LAK": 0.137, "PBEsol+SOC": 0.153}, {"member": "about 12 H atoms per nm²", "note": "It has 12.1 per nm². From the bottom up, the repeat's layers of atoms around the H are 9 Ir / 9 Ir / 7 Ir + 6 H (over 1.1 Å) / 1 H / 9 Ir / 9 Ir, with 2.2, 2.2, 1.4, 0.8 and 2.2 Å between their mean heights. The plane there that the fewest bonds between the leads' atoms cross has 78% as many as in the lower crystal, counting a bond as fading from 2.8 to 3.13 Å. Other forms, in r²SCAN: 0.288 (0.01 J/m² higher) and 0.287 (0.01 J/m² higher).", "r²SCAN": 0.287, "PBEsol": 0.279, "LAK": 0.3, "PBEsol+SOC": 0.311}], "agreement": {"margin": 0.02, "all methods": {"on_each_member's_sign": {"agree": 3, "disagree": 0}, "on_each_pair's_order": {"agree": 2, "disagree": 0, "too_close_to_tell": 1}}, "PBEsol against r²SCAN": {"on_each_member's_sign": {"agree": 3, "disagree": 0}, "on_each_pair's_order": {"agree": 2, "disagree": 0, "too_close_to_tell": 1}, "mean_difference": -0.00367, "mean_absolute_difference_as_percent_of_the_mean_size": 1.9, "mean_absolute_difference_in_changes_between_members_as_percent_of_their_mean_size": 5.2}, "LAK against r²SCAN": {"on_each_member's_sign": {"agree": 3, "disagree": 0}, "on_each_pair's_order": {"agree": 3, "disagree": 0}, "mean_difference": 0.00733, "mean_absolute_difference_as_percent_of_the_mean_size": 3.8, "mean_absolute_difference_in_changes_between_members_as_percent_of_their_mean_size": 6.5}, "PBEsol+SOC against r²SCAN": {"on_each_member's_sign": {"agree": 3, "disagree": 0}, "on_each_pair's_order": {"agree": 2, "disagree": 0, "too_close_to_tell": 1}, "mean_difference": 0.0197, "mean_absolute_difference_as_percent_of_the_mean_size": 10.2, "mean_absolute_difference_in_changes_between_members_as_percent_of_their_mean_size": 5.2}}}, {"quantity": "the least work of separation that was found, with the foreign atoms free to take either face, in J/m²", "methods_and_checks": ["Plane-wave DFT, at 0 K, with the other methods as single points. A join with foreign atoms is in the lowest form that was found with the conductors' faces free to rearrange, and not as a process would leave it. Leads of one conductor are aligned or twinned, so their clean join has no ordinary grain boundary and little or no resistance, whereas two conductors' has its own. Its values can differ twofold between nearly tied forms, or between repeats. The work of separation is the least that was found for a cut at the join, with the foreign atoms free to take any place on either face, so a fast crack may need more. The leads' atoms only relax after each such move, though that can rebuild a face. None comes from or goes to the bulk on parting, so the faces keep any vacancies of the join. Works of adhesion missed our lab check, on 12 similar pairs, nearly all with Cu. Clean cells at 0 K differed from the measurements, most of which were made hot, by 99% of their size on average (10 too high)."], "members": [{"member": "about 3 H atoms per nm²", "note": "It has 3.5 per nm². From the bottom up, the repeat's layers of atoms around the H are 9 Ir / 9 Ir / 8 Ir + 2 H (over 0.8 Å) / 9 Ir / 9 Ir, with 2.2, 2.2, 2.2 and 2.2 Å between their mean heights. The plane there that the fewest bonds between the leads' atoms cross has 89% as many as in the lower crystal, counting a bond as fading from 2.8 to 3.13 Å.", "r²SCAN": 4.54, "PBEsol": 4.84, "RPBE": 3.69}, {"member": "about 7.5 H atoms per nm²", "note": "It has 6.9 per nm². From the bottom up, the repeat's layers of atoms around the H are 9 Ir / 9 Ir / 8 Ir + 3 H / 1 H / 9 Ir / 9 Ir, with 2.2, 2.1, 1.5, 0.8 and 2.2 Å between their mean heights. The plane there that the fewest bonds between the leads' atoms cross has 89% as many as in the lower crystal, counting a bond as fading from 2.8 to 3.13 Å.", "r²SCAN": 4.11, "PBEsol": 4.42, "RPBE": 3.29}, {"member": "about 12 H atoms per nm²", "note": "It has 12.1 per nm². From the bottom up, the repeat's layers of atoms around the H are 9 Ir / 9 Ir / 7 Ir + 6 H (over 1.1 Å) / 1 H / 9 Ir / 9 Ir, with 2.2, 2.2, 1.4, 0.8 and 2.2 Å between their mean heights. The plane there that the fewest bonds between the leads' atoms cross has 78% as many as in the lower crystal, counting a bond as fading from 2.8 to 3.13 Å.", "r²SCAN": 3.65, "PBEsol": 3.92, "RPBE": 2.83}], "agreement": {"margin": 0.05, "all methods": {"on_each_member's_sign": {"agree": 3, "disagree": 0}, "on_each_pair's_order": {"agree": 3, "disagree": 0}}, "PBEsol against r²SCAN": {"on_each_member's_sign": {"agree": 3, "disagree": 0}, "on_each_pair's_order": {"agree": 3, "disagree": 0}, "mean_difference": 0.293, "mean_absolute_difference_as_percent_of_the_mean_size": 7.2, "mean_absolute_difference_in_changes_between_members_as_percent_of_their_mean_size": 4.5}, "RPBE against r²SCAN": {"on_each_member's_sign": {"agree": 3, "disagree": 0}, "on_each_pair's_order": {"agree": 3, "disagree": 0}, "mean_difference": -0.83, "mean_absolute_difference_as_percent_of_the_mean_size": 20.2, "mean_absolute_difference_in_changes_between_members_as_percent_of_their_mean_size": 3.4}}}]}